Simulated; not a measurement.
{"formula": "Ba2Ta6O15(SeO3)2", "space_group": "C2/m", "property": "spin–orbit splittings at the band edges", "method": {"name": "r²SCAN with spin–orbit coupling", "program": "dft", "known_error": "In our tests on 11 semiconductors with no atom heavier than tellurium, r²SCAN's split-off energies were typically 5% under the measured ones (in Carrier and Wei, arXiv:cond-mat/0403409), while its gaps are usually too narrow, and its spin splittings have had only one test against measurement (Sakano et al., arXiv:1205.3005)."}, "notes": ["The bands, and so the gap, were made self-consistent with spin–orbit coupling, with no atom moved.", "The crystal has an inversion, which with time reversal keeps every level twofold, so no band's spins are split.", "Coordinates of k are in the reciprocal axes of the conventional cell.", "The remaining notes are on the crystal's structure and ground state.", "In a wide-gap oxide of Ti, V, Nb, Ta, Mo or W, the gap in r²SCAN is typically 0 to 15% below the measured edge of absorption, by our tests.", "With spin–orbit coupling a gap in r²SCAN is usually too narrow, so it needn't be nearer the real one than the gap without."], "values": {"r²SCAN_gap_without_the_coupling_eV": 3.43, "r²SCAN_gap_with_the_coupling_eV": 3.31, "valence_top_at": "zone-boundary point k = (1, 0, 0)", "conduction_bottom_at": "zone-boundary point k = (0, 0, 0.5)", "valence_spin_splitting_meV": 0, "valence_spin_splitting_coefficient_α_eV_Å": 0, "conduction_spin_splitting_meV": 0, "conduction_spin_splitting_coefficient_α_eV_Å": 0}, "structure": {"cell": {"a": 16.606, "b": 5.667, "c": 9.633, "beta": 97.18}, "sites": [["Ba", "4i", 0.1355, 0, 0.5338], ["Ta", "4i", 0.0996, 0, 0.9188], ["Ta", "4i", 0.3215, 0, 0.83], ["Ta", "4i", 0.4818, 0, 0.3334], ["Se", "4i", 0.2729, 0, 0.2692], ["O", "2a", 0, 0, 0], ["O", "4h", 0, 0.2799, 0.5], ["O", "4i", 0.2073, 0, 0.842], ["O", "4i", 0.3548, 0, 0.396], ["O", "4i", 0.4136, 0, 0.7164], ["O", "8j", 0.0632, 0.2403, 0.7783], ["O", "8j", 0.1458, 0.2502, 0.0519], ["O", "8j", 0.2201, 0.229, 0.333]], "relaxed_in": "r²SCAN", "starting_structure": "a guess, made by putting other elements into another crystal's structure, and relaxing or resizing it with learned potentials"}, "ground_state": {"method": "r²SCAN", "program": "dft", "energy_above_hull_meV_per_atom": 0, "magnetic_order": "none"}, "notes_on_the_results": {"notes": ["Without the coupling, the conduction edge at the zone-boundary point k = (0, 0, 0.5) has three levels within 80 meV. With it, the second pair of levels there lies 185 meV higher than the first, and the third 190 meV higher. The closest fit to one threefold level has a split-off energy of 178 meV. That doesn't count as a value, since the fit misses one of the levels by 20 meV.", "Without the coupling, the valence edge isn't a threefold level that lies clear of the other bands, so it gets no split-off energy."]}, "run_times": {"this_property": ["r²SCAN+SOC single point with band energies (31 atoms, 24 k-points, with a search for the band edges over many further k-points): 41 s on 16 vCPUs (AMD EPYC)."]}}